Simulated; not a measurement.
{"formula": "CuCdAlTe3", "space_group": "Cm", "property": "a calculation that gave no result", "of": {"calculation": "a switching path"}, "method": {"name": "a switching path, for the crystal as relaxed in r²SCAN+rVV10", "program": "The DFT code for the ground state"}, "notes": ["The remaining notes are on the crystal's structure and ground state.", "r²SCAN+rVV10 puts Cu's and Ag's filled d levels too high, so such a compound's gap is typically 0.6 to 1.1 eV too narrow, and can close."], "structure": {"cell": {"a": 14.451, "b": 4.342, "c": 6.21, "beta": 115.33}, "sites": [["Cu", "2a", 0, 0, 0], ["Cd", "2a", 0.3326, 0, 0.3168], ["Al", "2a", 0.6598, 0, 0.6341], ["Te", "2a", 0.1513, 0, 0.8802], ["Te", "2a", 0.5046, 0, 0.2199], ["Te", "2a", 0.8347, 0, 0.606]], "relaxed_in": "r²SCAN+rVV10", "starting_structure": "a calculated one, made by putting other elements into a structure from the Materials Project or the Crystallography Open Database and relaxing it with the learned potential PET-OMat"}, "ground_state": {"method": "r²SCAN+rVV10", "program": "dft", "energy_above_hull_meV_per_atom": 16, "magnetic_order": "none"}, "notes_on_the_results": {"notes": ["The polarisation would be the change from a reference, a non-polar structure halfway to the reversed crystal, and each one that DFT was given couldn't be relaxed, or changed too far as it relaxed. The search found only far references, which take a large shear, or a shift of over 1.2 Å for some atom or 0.56 Å as a root mean square. A real crystal may well not switch by so long a route. Of four far references that were found, DFT was given only the nearest two."]}, "run_times": {"this_calculation": ["The learned potential PET-OMat, screening of polarisation-switching paths (6 atoms, 4 paths): 21 s on 4 vCPUs (AMD EPYC).", "r²SCAN+rVV10 relaxation, 5 runs (6 atoms): from 16 s (280 k-points, 9 steps) to 47 s (112 k-points, 25 steps) on 16 vCPUs, summing to 2.4 min.", "r²SCAN+rVV10 single point (6 atoms, 660 k-points): 30 s on 16 vCPUs (Intel Xeon).", "Together these used 48 vCPU-minutes."]}}